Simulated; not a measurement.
{"formula": "Ni4Cu3In", "space_group": "Pmma", "property": "orbital make-up of the electronic states", "method": {"name": "r²SCAN, with Löwdin's projections of the states", "program": "our DFT code", "known_error": "In our tests on 61 crystals, our DFT code and VASP agreed within 0.05 eV on a centre and 1 point on a share nine times in ten, but another choice of orbitals often changes a share by 10 to 60% of itself, and typically moves a centre by 0.1 eV, or by 0.3 for an early metal's d and 0.7 for a metal's p."}, "notes": ["Our DFT code projects the states on free atoms' orbitals, made orthogonal by Löwdin's method, and our own script averages over energy, so counts and shares are approximate.", "A shell's centre is the mean energy of the middle 80% of its filled states, over all its element's atoms, and its marks are the means around their 10% and 90% points. Its count includes its share of the bonds, so a formally empty shell has one too.", "Energies are from the Fermi level, and states are counted down to −12 eV, or −17 for In 5s and In 5p. A shell may have gaps between its marks, so its centre is a mean and needn't be a level. Weight in a distant band can pull a mark far out, and the centre too.", "Densities of states are of both spins, and are converged to about 5%, except beside narrow peaks and in dips. Those at the Fermi level are averaged over about 0.1 eV, so beside a steep edge they take in its tail.", "The rest of the states lies in shells that aren't named, such as most elements' outer s, or in no orbital, as between the atoms. Most metals' empty p shells aren't projected on, so their neighbours' counts and shares take in part of that weight.", "These states are calculated without spin–orbit coupling, which would split In 5p."], "caution": "The crystal's structure or ground state is in some doubt; see the notes after the results.", "structure": {"cell": {"a": 8.264, "b": 5.349, "c": 4.316}, "sites": [["Ni", "4g", 0, 0.2332, 0], ["Ni", "4k", 0.25, 0.2313, 0.355], ["Cu", "2c", 0, 0, 0.5], ["Cu", "2e", 0.25, 0, 0.8558], ["Cu", "2f", 0.25, 0.5, 0.8952], ["In", "2d", 0, 0.5, 0.5]], "relaxed_in": "r²SCAN", "starting_structure": "a calculated one from the Alexandria database"}, "values": {"filled_shells": {"Ni 3d": {"electrons_per_atom": 9.0, "centre_eV": -1.48, "lower_mark_eV": -3.5, "upper_mark_eV": -0.4}, "Cu 3d": {"electrons_per_atom": 9.7, "centre_eV": -2.89, "lower_mark_eV": -4.1, "upper_mark_eV": -1.2}, "In 5s": {"electrons_per_atom": 1.3, "centre_eV": -6.77, "lower_mark_eV": -9.1, "upper_mark_eV": -2.2}, "In 5p": {"electrons_per_atom": 2.7, "centre_eV": -3.95, "lower_mark_eV": -6.8, "upper_mark_eV": -1.2}}, "states_at_the_fermi_level_per_eV_per_atom": 0.59, "mean_states_per_eV_per_atom_in_ranges_from_the_fermi_level": {"−1.5 to 0 eV": 2.09, "−0.3 to 0 eV": 0.84, "0 to 0.3 eV": 0.47, "0 to 1.5 eV": 0.37}, "shares_at_the_fermi_level_percent": {"Ni 3d": 70, "Cu 3d": 10, "In 5p": 5, "In 5s": 1, "the rest": 13}, "states_at_the_fermi_level_per_eV_per_atom_of_its_element": {"Ni 3d": 0.83, "Cu 3d": 0.17, "In 5s": 0.067, "In 5p": 0.26}}, "ground_state": {"method": "r²SCAN", "program": "our DFT code", "energy_above_hull_meV_per_atom": 83, "magnetic_order": "ferromagnetic", "kind_of_order_is_decided_in_this_method": false}, "notes_on_the_results": {"notes": ["Within 1.5 eV of the Fermi level the density of states, per eV and atom and averaged over about 0.1 eV, is highest (2.81) at −0.55 eV. Within 1.5 eV of the Fermi level it is lowest (0.30) at +1.15 eV.", "The remaining notes are on the crystal's structure and ground state.", "The magnetic order is undecided, since the lowest states are too close to rank with confidence. DFT often gives a metal weak moments that the real one lacks, so this one's may not be real."]}, "run_times": {"this_property": ["Our DFT code, r²SCAN single point with density of states (16 atoms, 280 k-points, 1,440-point k-mesh for the density of states, spin-polarised): 3.2 min on 16 vCPUs (Intel Xeon)."]}}